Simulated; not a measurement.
{"formula": "CsPbCl3", "space_group": "Pm-3m", "property": "relaxed structure and ground state", "method": {"name": "vdW-DF3-opt2", "program": "VASP 6.6.1", "in_general": "The crystal is relaxed with density functional theory in VASP, a plane-wave PAW code, using vdW-DF3-opt2, a nonlocal van der Waals functional, with spin. DFT starts from a learned potential's guess (PET-MAD or PET-OMat) where that lies near the starting structure, and from the starting structure too where the guess goes far. A few collinear magnetic orders are tried wherever a moment survives, and the relaxation keeps the starting symmetry unless such an order lowers it. All this is at 0 K, for perfectly ordered crystals, without zero-point energy, spin–orbit coupling or a Hubbard U. VASP gives the energies, forces and stresses, and our own optimiser moves the atoms and the cell, with the stress corrected for the finite cutoff.", "caveats": ["Spin–orbit coupling, which is left out, may narrow this gap. In our tests on 186 insulators with lead, pooled over methods from PBE and r²SCAN to hybrids and G₀W₀, it took 0.3 eV off the gap in the median, and up to 1.4."]}, "values": {"volume_Å3_per_atom": 35.81, "density_g_per_cm3": 4.14, "formation_energy_eV_per_atom": -1.68, "band_gap_eV": 1.98, "least_direct_gap_eV": 1.98, "magnetic_order": "none"}, "structure": {"cell": {"a": 5.636}, "sites": [["Cs", "1a", 0, 0, 0], ["Pb", "1b", 0.5, 0.5, 0.5], ["Cl", "3c", 0, 0.5, 0.5]], "relaxed_in": "vdW-DF3-opt2", "starting_structure": "a calculated one from the Materials Project", "before_relaxation": {"space_group": "Pm-3m", "cell": {"a": 5.68}, "sites": [["Cs", "1a", 0, 0, 0], ["Pb", "1b", 0.5, 0.5, 0.5], ["Cl", "3c", 0, 0.5, 0.5]]}}, "notes_on_the_results": {"notes": ["Relaxed CsPbCl₃: space group Pm-3m, 5 atoms in the primitive cell, 35.81 Å³ per atom, 4.14 g/cm³", "Neighbours: Cs has 12 Cl at 3.99 Å [CsCl₁₂ cuboctahedron]. Pb has 6 Cl at 2.82 Å [PbCl₆ octahedron]. Cl has 2 Pb at 2.82 Å (180° apart) and 4 Cs at 3.99 Å.", "Formation energy: −1.680 eV per atom, from bcc Cs (space group Im-3m), fcc Pb (space group Fm-3m) and Cl₂ molecules.", "Magnetism: no moments survive from a start with parallel spins.", "Band gap (vdW-DF3-opt2): 1.98 eV, direct, at R. Spin–orbit coupling, which is left out, may narrow this gap. In our tests on 186 insulators with lead, pooled over methods from PBE and r²SCAN to hybrids and G₀W₀, it took 0.3 eV off the gap in the median, and up to 1.4."]}, "run_times": {"this_calculation": ["VASP, vdW-DF3-opt2 single point (5 atoms, 32 k-points, spin-polarised, light settings): 22 s on 16 vCPUs (AMD EPYC).", "The learned potential PET-OMat, finite-difference Hessian to precondition DFT's relaxation, 2 runs (5 atoms): 7 to 8 s each on 4 vCPUs (AMD EPYC).", "VASP, vdW-DF3-opt2 relaxation, 2 runs (5 atoms, 3 steps): 71 s (108 k-points) and 92 s (32 k-points) on 16 vCPUs.", "VASP, vdW-DF3-opt2 single point with band energies (5 atoms, 54 k-points, bands at 48 k-points): 33 s on 16 vCPUs (AMD EPYC).", "Together these used 59 vCPU-minutes."]}}